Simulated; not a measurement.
{"formula": "Rb3Ce2InSe6", "space_group": "C2/m", "property": "Bader charges", "method": {"name": "r²SCAN+rVV10, with Bader's analysis of the density", "program": "our DFT code", "known_error": "In our tests on over 100 crystals, our DFT code's and VASP's mean charges of an element differed by 0.01 e in the median, and by about 0.3 e at most, in perchlorates, where our DFT code's match a calculation with all the electrons."}, "notes": ["A Bader charge is not an oxidation state: in a salt it's usually smaller, and in an alloy it also counts how the atoms share the space.", "Our own script averages the atoms' charges, and gives any maximum of the density on a bond between two like atoms of a non-metal or metalloid to those atoms.", "The remaining notes are on the crystal's structure and ground state.", "r²SCAN leaves the 4f electron of trivalent Ce at the Fermi level, which can make an insulator a metal. A partly filled 4f shell has several states in r²SCAN, and a calculation can end in one that is up to 0.1 eV per atom above the lowest.", "Beside the open 4f shell of trivalent Ce, Eu or Yb, the gap in r²SCAN+rVV10 usually opens at the 4f levels, and was 4 to 8 times too narrow in our tests on five oxides.", "r²SCAN+rVV10 can choose the wrong magnetic order, or give one to a crystal that really has none."], "caution": "The crystal's structure or ground state is in some doubt; see the notes after the results.", "values": {"mean_charges_e": {"Rb": 0.79, "Ce": 1.82, "In": 1.27, "Se": -1.21}, "mean_basin_volumes_Å3": {"Rb": 28.7, "Ce": 21.5, "In": 17.8, "Se": 38.5}}, "structure": {"cell": {"a": 7.425, "b": 12.867, "c": 8.299, "beta": 107.43}, "sites": [["Rb", "2a", 0, 0, 0], ["Rb", "4g", 0, 0.3299, 0], ["Ce", "4h", 0, 0.1663, 0.5], ["In", "2d", 0, 0.5, 0.5], ["Se", "4i", 0.2499, 0, 0.7009], ["Se", "8j", 0.2251, 0.3413, 0.6993]], "relaxed_in": "r²SCAN+rVV10", "starting_structure": "a calculated one from the Alexandria database"}, "ground_state": {"method": "r²SCAN+rVV10", "program": "our DFT code", "energy_above_hull_meV_per_atom": 61, "magnetic_order": "ferromagnetic", "kind_of_order_is_decided_in_this_method": false}, "notes_on_the_results": {"notes": ["The remaining notes are on the crystal's structure and ground state.", "The magnetic order is undecided, since the lowest states are too close to rank with confidence."]}, "run_times": {"this_property": ["Our DFT code, r²SCAN+rVV10 single point with Bader charges (12 atoms, 120 k-points, spin-polarised): 1.7 min on 16 vCPUs (Intel Xeon)."]}}